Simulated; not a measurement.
{"formula": "Zr4Rh5Ir", "space_group": "C2/m", "property": "optical response and colour of a metal", "method": {"name": "r²SCAN", "program": "dft", "known_error": "In our tests on 21 metals, its reflectance near 633 nm missed the measured one by 4 percentage points in the median, but by 19 to 28 in copper, TiN and AuAl₂, and in an earlier test by 38 in VN."}, "notes": ["The spectrum is that of independent particles, without local fields or spin–orbit coupling. The free electrons' damping isn't calculated, but taken as 0.1 eV. The transitions between bands are smeared by 0.1 eV, and their lifetimes, which would smooth peaks and dips, are left out.", "A reflectance is a flat surface's at normal incidence, and the colour is that of its mirror reflection in daylight. They and ε are means over polarisations. The film is free-standing and has that mean ε, and the sunlight is AM1.5G. The sphere is far smaller than the wavelength, and a value for a range is a mean over photon energy. The dip is the lowest clear local minimum from 390 to 750 nm, and its place is only rough.", "The lowest plasmon is taken as the first energy at which ε₁ rises through zero with an ε₂ under 2, or under 5 if that zero is sharp. The strongest peak of energy loss can lie far higher. Over 8 eV ε₁ often grazes zero, so the plasmon can be many eV wide, and another zero could have counted. Its energy hasn't been tested against measurement."], "structure": {"cell": {"a": 14.838, "b": 4.3, "c": 5.622, "beta": 111.11}, "sites": [["Zr", "4i", 0.1959, 0, 0.6238], ["Zr", "4i", 0.4193, 0, 0.1593], ["Rh", "2a", 0, 0, 0], ["Rh", "4i", 0.205, 0, 0.1191], ["Rh", "4i", 0.3856, 0, 0.6508], ["Ir", "2c", 0, 0, 0.5]], "relaxed_in": "r²SCAN", "starting_structure": "a calculated one from the Alexandria database"}, "values": {"unscreened_plasma_energy_of_free_electrons_eV": 3.21, "least_unscreened_plasma_energy_over_polarisations_eV": 2.81, "polarisation_of_plasmon_and_onset": "in the direction in which the crystal conducts best", "lowest_plasmon_eV": 10.94, "interband_onset_eV": null, "reflectance_percent": {"450 nm": 49, "550 nm": 51, "633 nm": 55, "650 nm": 55}, "permittivity_at_633_nm": {"ε1": 4.3, "ε2": 25}, "dip_in_reflectance": {"wavelength_nm": 490, "reflectance_percent": 49}, "interband_ε2": {"0.5 eV": 68, "0.75 eV": 51, "1 eV": 40, "1.25 eV": 32, "1.5 eV": 29, "2 eV": 24, "3 eV": 21, "5 eV": 15}, "colour_CIELAB": {"L*": 77, "a*": 2, "b*": 2, "C*": 3}, "sunlight_absorbed_by_an_opaque_piece_percent": 44, "daylight_through_a_10_nm_film_percent": 21, "width_of_hyperbolic_range_eV": 0.0, "absorption_of_a_small_sphere_in_water_um2_per_um3": {"400 to 700 nm": 11, "700 to 1350 nm": 4.2}, "mean_interband_ε2_from_800_to_2500_nm": 42}, "ground_state": {"method": "r²SCAN", "program": "dft", "energy_above_hull_meV_per_atom": 18, "magnetic_order": "none"}, "notes_on_the_results": {"notes": ["The free electrons' plasma energy is 3.21 eV (3.7 along c, 3.1 perpendicular to the bc plane and 2.8 along b). The plasmon is given for light polarised in the direction in which the crystal conducts best. That polarisation's ε₁ first rises through zero at 0.57 eV, but with an ε₂ of 52 that is too damped to count as a plasmon. The lowest zero that is sharp, or has little loss, is the plasmon at 10.94 eV.", "For light polarised in the direction in which the crystal conducts best, the ε₂ of the transitions between bands is already over 1 at 0.3 eV, the lowest energy that is looked at, so no onset is given. A clear window, in which it stays under 1 just above the plasmon, is looked for only where the plasmon lies under 5 eV.", "At 633 nm, depending on the polarisation, the reflectance runs from 53 to 57%, a contrast of 3 points by the unrounded values.", "The absorption of a small sphere of it in water has no strong, clear peak between 0.5 and 5 eV, but rises to 36 μm² per μm³ by 5 eV. The sphere's plasmon needs ε₁ near −3.5 and a small ε₂.", "From 3.44 eV to 4.45 eV, ε₁ is negative for one polarisation and positive for another, and that is the widest of several such stretches. But to count as hyperbolic it has to be larger in size than ε₂ in both, and no such range is 0.05 eV wide. Within that stretch it comes nearest at 4.20 eV, where ε is −2.6 + 18i along b and 1.7 + 19i at 54° from a."]}, "run_times": {"this_property": ["r²SCAN single point with independent-particle optics (10 atoms, 384 k-points, 177 bands, k·p interpolation between the k-points): 73 s on 16 vCPUs (AMD EPYC)."]}}